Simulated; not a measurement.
{"subject": "Diffusion of one Zr adatom on monolayer h-BN", "series": ["Adatoms on monolayer h-BN, in which the adatom changes", "Zr adatoms on free-standing monolayers, in which the monolayer changes"], "substrate": "The cell has B₂₅N₂₅ and one adatom, in 12.50 × 12.50 Å at 60°, and is 15.5 Å high. The sheet is free-standing, with no atom held, and its unstrained r²SCAN+rVV10 lattice constant is 2.499 Å. The clean slab was relaxed in each semilocal method, also from one random shake, which found nothing lower by over 0.02 eV.", "method": {"r²SCAN+rVV10": "Plane-wave PAW in the DFT code, with a cutoff of 510 eV (the middle of a smooth one), 2 × 2 k-points centred on Γ, Gaussian smearing of 0.01 eV extrapolated to zero, and a dipole correction. Spin is collinear, with a free moment. Each site and saddle is converged to 0.03 eV/Å on DFT's own forces, and each saddle's DFT curvature along its path is negative or nearly zero, unless a doubt says otherwise. Forces had an SCF tolerance of 1e-6 eV an atom, which is looser than the default. Each energy had the default, and the program's search for lower electronic states.", "rev-vdW-DF2": "Converged in the same way at its own lattice constant (+0.4%), with a cutoff of 510 eV. Its points began at r²SCAN+rVV10's, and it had no search of its own for other sites or paths.", "PBEsol": "Converged in the same way at its own lattice constant (+0.2%), with a cutoff of 510 eV. Its points began at r²SCAN+rVV10's, and it had no search of its own for other sites or paths.", "HSE06+D3(BJ)": "Single points on r²SCAN+rVV10's structures, at 510 eV, with the search for lower electronic states. D3 has its published weights, under which its coefficients can jump along a path, so the barriers are HSE06's without it. Only each route's highest saddle was repeated.", "search": "The learned potential PET-MAD-S v1.6.0 and then PET-OMat-S v1.0.0, corrected to this case's 21 r²SCAN+rVV10 points, proposed the structures. From 6 unlike places it found 1 site and traced 1 path between sites. Exchange with the surface's atoms isn't covered. Every energy here is DFT's, but which sites a saddle joins, and the stability of each point in other directions, rest on that corrected potential.", "left_out": "The energies have no zero-point or thermal part, and no spin–orbit coupling. The cell is neutral, and the surface has no defects but those named."}, "known_errors": ["Against 87 measured barriers on flat faces, mostly of metals, r²SCAN+rVV10's median error is 26% (0.08 eV), more often too high than too low, which misses our mark of 20%. Between cases that share an adatom or a substrate and differ by over 0.1 eV, it has the right order in 169 of 186 pairs, with a mean error of 47% of the mean difference. The measurements have errors too, and those of different laboratories sometimes differ severalfold. Only 9 of them aren't on metals (Ge(001), Si(001), TiO2(110), graphene), and there the median error is 31% (0.09 eV), or 26% in PBEsol.", "Against 26 measured adsorption energies of metal atoms, nearly all on metals, r²SCAN+rVV10's median error is 26% (0.53 eV; always guessing the measured median gives 15%), and it binds too strongly in 21. That misses our mark of 10%.", "A harder search from other starts, begun on another potential, was made for 10 random cases of this sort. It changed 1 of 8 barriers by over 0.03 eV (+0.03 eV), and 1 more had a value in only one of the searches. Rearranged structures are only met by chance, and it met one over 0.1 eV below the usual search's lowest in none of those cases. In one its lowest site was 0.4 eV (15%) higher.", "In 5 random cases on sheets, a wider cell changed barriers by a mean of 0.01 eV (2% of their mean size) and at most 0.02 eV, and adsorption energies by a mean of 0.03 eV (1% of their mean size) and at most 0.08 eV. In 1 case the larger cell gave no barrier."], "meanings": "An adsorption energy is from the clean slab and the free atom, and is negative where the atom binds. A barrier for hopping is the highest saddle on the lowest route that was found from the adatom's lowest site to a copy of it, less that site's energy. A structure counts as rearranged, and not as a site, if an atom of the slab has left its place, or if the adatom lies over 2 Å below where it would touch the slab from above (by covalent radii).", "energies_eV": {"barrier for hopping, in the easiest direction": {"r²SCAN+rVV10": 0.222, "HSE06": 0.225}, "adsorption energy": {"r²SCAN+rVV10": -1.007, "HSE06+D3(BJ)": -1.045}}, "agreement_between_methods": ["The barrier for hopping spans 0.117 eV among these 4 methods, or 45% of their mean size.", "The adsorption energy spans 0.363 eV among these 4 methods, or 32% of their mean size.", "They agree on the sign of each energy that more than one of them gives."], "rates_per_second": {"about": "At 25, 100, 250 and 400 °C, for crossing one copy of that saddle from the site that its barrier counts from, by transition-state theory with no tunnelling or recrossing. Every method takes r²SCAN+rVV10's prefactors, which treat the adatom alone, on a held slab, as a quantum harmonic oscillator. The prefactors haven't been checked against measurements, and an error of 0.1 eV in a barrier changes a rate 49-fold at 25 °C and 5.6-fold at 400 °C.", "hopping, in the easiest direction": {"prefactor": "3.0e12, 3.0e12, 2.9e12, 2.9e12 (from vibrations of 1.7, 1.7 and 4.1 THz at the site, and 1.2 and 3.6 THz across the saddle)", "r²SCAN+rVV10": "5.2e8, 3.0e9, 2.1e10, 6.4e10", "rev-vdW-DF2": "2.1e8, 1.4e9, 1.3e10, 4.3e10", "PBEsol": "5.5e6, 7.8e7, 1.6e9, 8.5e9", "HSE06": "4.7e8, 2.7e9, 2.0e10, 6.1e10", "fastest_over_slowest": "95, 38, 13, 7.5"}}, "routes_in_r²SCAN+rVV10": {"barrier for hopping, in the easiest direction": "Routes of this height span the whole plane. On the corrected potential one of them has 1 move, of 2.5 Å, and advances by (1.2, -2.2) Å."}, "sites_and_saddles_in_r²SCAN+rVV10": {"lowest site": {"place": "a hexagon's centre", "nearest_neighbours_A": "3 N at 2.58, 3 B at 2.61", "height_over_the_clean_slab's_outermost_atom_A": 2.2, "most_displaced_atom_of_the_slab": "N, by 0.06 Å", "adatom's_Bader_charge_e": 0.41, "adatom's_Hirshfeld_moment_muB": 3.11, "cell's_moment_muB": 4.0, "highest_filled_and_lowest_empty_level_at_the_sampled_k_points_from_the_vacuum_eV": {"r²SCAN+rVV10": [-3.3, -2.2], "HSE06+D3(BJ)": [-3.55, -2.07]}, "atoms_around_the_adatom_A": "Zr 0.00 0.00 0.00; N 1.25 -0.72 -2.14; N 0.00 1.44 -2.14; N -1.25 -0.72 -2.14; B 1.27 0.73 -2.16; B 0.00 -1.47 -2.15; B -1.27 0.73 -2.16; B 2.51 -1.45 -2.17; B 0.00 2.90 -2.17; B -2.51 -1.45 -2.17; N 2.51 1.45 -2.24; N 0.00 -2.90 -2.23; N -2.51 1.45 -2.24"}, "saddle of the hop": {"energy_over_the_lowest_site_eV": 0.222, "place": "the site above N", "nearest_neighbours_A": "1 N at 2.45, 1 B at 2.81, 1 B at 2.82, 1 B at 2.83", "height_over_the_clean_slab's_outermost_atom_A": 2.45, "most_displaced_atom_of_the_slab": "N, by 0.05 Å", "adatom's_Bader_charge_e": 0.35, "adatom's_Hirshfeld_moment_muB": 3.27, "cell's_moment_muB": 4.0, "highest_filled_and_lowest_empty_level_at_the_sampled_k_points_from_the_vacuum_eV": {"r²SCAN+rVV10": [-3.33, -2.17], "HSE06+D3(BJ)": [-3.67, -1.82]}, "adatom's_rough_share_of_the_motion_along_the_path": 0.75, "atoms_around_the_adatom_A": "Zr 0.00 0.00 0.00; N 0.02 -0.02 -2.45; B 0.02 1.44 -2.41; B -1.24 -0.74 -2.42; B 1.28 -0.74 -2.41; N 1.28 2.15 -2.41; N -1.23 -2.19 -2.42; N -1.24 2.15 -2.47; N -2.49 -0.01 -2.47; N 2.53 -0.02 -2.45; N 1.27 -2.19 -2.45; B 2.53 1.43 -2.44; B -2.49 1.43 -2.49; B 0.02 -2.91 -2.44"}}, "clean_surface": {"band_edges_on_a_Γ_centred_3x3_mesh_from_the_vacuum_eV": {"r²SCAN+rVV10": [-6.04, -0.84], "HSE06+D3(BJ)": [-6.57, -0.9]}, "the_same_at_the_k_points_of_the_adatom's_runs,_which_can_miss_the_edges": {"r²SCAN+rVV10": [-6.23, -0.84], "HSE06+D3(BJ)": [-6.77, -0.9]}}, "free_atom": {"moment_muB": {"r²SCAN+rVV10": 4.0, "rev-vdW-DF2": 2.0, "PBEsol": 4.0, "HSE06+D3(BJ)": 4.0}, "note": "Each is that method's lowest state, while the real atom has 2 unpaired electrons (by ASE's table)."}, "run_times": ["r²SCAN+rVV10 scan of a sheet's lattice constant in the DFT code (2 atoms): 7 s on 8 vCPUs (AMD EPYC).", "r²SCAN+rVV10 relaxation of a clean slab (50 atoms): 38 s on 16 vCPUs (AMD EPYC).", "search for sites and paths on the learned potential PET-MAD-S v1.6.0 (51 atoms): 79 s on 8 vCPUs (AMD EPYC).", "r²SCAN+rVV10 single points that steer the search in the DFT code, 5 runs (51 atoms): 11 to 16 s each on one H100.", "search for sites and paths on the learned potential PET-OMat-S v1.0.0, corrected to the DFT points so far, 3 runs (51 atoms): 82 to 187 s each on 8 vCPUs (AMD EPYC, Intel Xeon).", "r²SCAN+rVV10 points that settle a minimum, and its search for lower states, in the DFT code (51 atoms): 42 s on one H100.", "r²SCAN+rVV10 points that settle a saddle, and its search for lower states, in the DFT code (51 atoms): 92 s on one H100.", "r²SCAN+rVV10 single point of a clean slab, with the search for lower states, in the DFT code (50 atoms): 35 s on 16 vCPUs (AMD EPYC).", "r²SCAN+rVV10 states of a free atom in the DFT code (1 atoms): 112 s on 8 vCPUs (AMD EPYC).", "r²SCAN+rVV10 single point of a clean slab, for its band edges, in the DFT code (50 atoms): 6 s on one H200.", "r²SCAN+rVV10 single points for the adatom's vibrations in the DFT code, 2 runs (51 atoms): 22 to 27 s each on one H100.", "rev-vdW-DF2 scan of a sheet's lattice constant in the DFT code (2 atoms): 8 s on 8 vCPUs (AMD EPYC).", "rev-vdW-DF2 relaxation of a clean slab, 2 runs (50 atoms): 7 to 60 s each on 16 vCPUs (AMD EPYC).", "rev-vdW-DF2 single point of a clean slab, with the search for lower states, in the DFT code (50 atoms): 23 s on 16 vCPUs (AMD EPYC).", "rev-vdW-DF2 states of a free atom in the DFT code (1 atoms): 83 s on 8 vCPUs (AMD EPYC).", "rev-vdW-DF2 points that settle a minimum, and its search for lower states, in the DFT code (51 atoms): 47 s on one H100.", "rev-vdW-DF2 points that settle a saddle, and its search for lower states, in the DFT code (51 atoms): 71 s on one H100.", "PBEsol scan of a sheet's lattice constant in the DFT code (2 atoms): 7 s on 8 vCPUs (AMD EPYC).", "PBEsol relaxation of a clean slab, 2 runs (50 atoms): 7 to 28 s each on 16 vCPUs (AMD EPYC).", "PBEsol single point of a clean slab, with the search for lower states, in the DFT code (50 atoms): 20 s on 16 vCPUs (AMD EPYC).", "PBEsol states of a free atom in the DFT code (1 atoms): 55 s on 8 vCPUs (AMD EPYC).", "PBEsol points that settle a minimum, and its search for lower states, in the DFT code (51 atoms): 26 s on one H100.", "PBEsol points that settle a saddle, and its search for lower states, in the DFT code (51 atoms): 103 s on one H100.", "HSE06+D3(BJ) single point of a clean slab, with the search for lower states, in the DFT code (50 atoms): 27 s on one H200.", "HSE06+D3(BJ) states of a free atom in the DFT code (1 atoms): 553 s on 8 vCPUs (Intel Xeon).", "HSE06+D3(BJ) single point of a clean slab, for its band edges, in the DFT code (50 atoms): 14 s on one H200.", "HSE06+D3(BJ) single points, with the search for lower states, in the DFT code (51 atoms): 69 s on one H100."]}